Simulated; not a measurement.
{"formula": "NbSi2", "space_group": "P6_222", "property": "relaxed structure and ground state", "method": {"name": "PBE0", "program": "dft", "in_general": "The crystal is relaxed with density functional theory in a plane-wave PAW code, using PBE0, a hybrid functional with a quarter of exact exchange, with spin. DFT starts from a learned potential's guess (PET-MAD or PET-OMat) where that lies near the starting structure, and from the starting structure too where the guess goes far. A few collinear magnetic orders are tried wherever a moment survives, and the relaxation keeps the starting symmetry unless such an order lowers it. All this is at 0 K, for perfectly ordered crystals, without zero-point energy, spin–orbit coupling, a Hubbard U or long-range dispersion forces. Here r²SCAN relaxes each crystal first and searches its magnetic orders. PBE0 then relaxes it again on a coarser k-mesh, and its energy is corrected to the usual mesh by the change that r²SCAN shows between the two. In HSE06, where we tested it, that leaves an error of about 2 meV per atom in an insulator, and up to 20 in a metal. Where both functionals give a crystal no moments and a gap of over 0.15 eV, and r²SCAN shows that the coarser mesh displaces its structure, that is corrected in the same way."}, "notes": ["PBE0 began from r²SCAN's result, and ran on a coarser k-mesh. Its energy is corrected to the usual mesh by the change that r²SCAN shows between the two, which in a metal leaves it uncertain by 5 to 20 meV per atom."], "values": {"volume_Å3_per_atom": 14.39, "density_g_per_cm3": 5.73, "formation_energy_eV_per_atom": -0.64, "band_gap_eV": 0.0, "magnetic_order": "none"}, "structure": {"cell": {"a": 4.774, "c": 6.562}, "sites": [["Nb", "3c", 0.5, 0, 0], ["Si", "6i", 0.1589, 0.3178, 0]], "relaxed_in": "PBE0", "starting_structure": "a measured one from the Crystallography Open Database", "before_relaxation": {"space_group": "P6_222", "cell": {"a": 4.797, "c": 6.592}, "sites": [["Nb", "3c", 0.5, 0, 0], ["Si", "6i", 0.1593, 0.3186, 0]]}}, "measured": ["Measured at an unlisted temperature: a = 4.797 Å and c = 6.592 Å (Materials Research Society Symposia Proceedings 646 N4.3.1, 2001; COD 1532204). The relaxed volume is 1.4% smaller. In the measured cell, the relaxed fractional coordinates put every atom within 0.01 Å of its measured place."], "notes_on_the_results": {"notes": ["Relaxed NbSi₂: space group P6_222, 9 atoms in the primitive cell, 14.39 Å³ per atom, 5.73 g/cm³", "Neighbours: Nb has 10 Si (4 at 2.60, 4 at 2.72 and 2 at 2.82 Å) and 4 Nb at 3.24 Å. Si has 5 Si (2 at 2.55, 1 at 2.63 and 2 at 2.82 Å) and 5 Nb (2 at 2.60, 2 at 2.72 and 1 at 2.82 Å).", "Formation energy: −0.640 eV per atom, from bcc Nb (space group Im-3m) and Si (space group Fd-3m).", "Magnetism: no moments. No lower state with moments came from a search in r²SCAN, or from a start with high spins in PBE0.", "r²SCAN had relaxed the crystal to 14.56 Å³ per atom.", "Band gap (PBE0): none, so it is a metal."]}, "run_times": {"this_calculation": ["r²SCAN single point, 7 runs (9 atoms): from 4 s (108 k-points) to 12 s (968 k-points) on 4 vCPUs (AMD EPYC), summing to 62 s.", "r²SCAN relaxation (9 atoms, 384 k-points, 4 steps): 10 s on 4 vCPUs (AMD EPYC).", "PBE0 single point, 3 runs (9 atoms, 108 k-points): from 29 s to 54 s (spin-polarised) on 16 vCPUs (AMD EPYC), summing to 2.3 min.", "PBE0 relaxation (9 atoms, 108 k-points, 4 steps): 55 s on 16 vCPUs (AMD EPYC).", "Together these used 56 vCPU-minutes."]}}